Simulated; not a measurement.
{"reaction": "InMe3(NH2Me) → InMe3 + MeNH2", "what": "Loss of NH2Me from trimethyl(methylamine)indium as a neutral molecule, in the gas", "ligands": {"Me": "methyl", "NH2Me": "methylamine"}, "about": "Each species is calculated as one uncharged molecule in vacuum, in its lowest form found, whatever its form in a real solid, liquid or vapour. Molecules are chosen to fill series, and some have never been made.", "series": ["Loss of NH2Me from MMe3(NH2Me) as a neutral molecule, in the gas", "Loss of L from InMe3L as a neutral molecule, in the gas", "Loss of NH2Me from In(NH2Me)Z3 as a neutral molecule, in the gas"], "method": {"program": "The DFT code, in Gaussian basis sets, with all electrons and scalar relativity (X2C).", "structures": "Shapes, conformers and spins were searched with the learned potential OrbMol-v2. The lowest few of each spin were then relaxed in PBE0-D3(BJ), which also gave the harmonic vibrations. That used x2c-TZVPPall on C and H, and the energies' basis on other atoms.", "energies": "Single points on those structures, each with a search for lower electronic states, in x2c-TZVPPall (quadruple zeta from K on) with added diffuse functions, and with no counterpoise correction. Open shells are unrestricted, and so is a singlet where that lowers it. Each species has the spin that is lowest in ωB97M-V, which is the main method. ωB97M(2) is a double hybrid.", "CCSD(T)": "On restricted Hartree–Fock orbitals, in x2c-TZVPPall, plus MP2's change on going to x2c-QZVPPall with added diffuse functions. Hf to Hg instead have cc-pwCVTZ-PP and cc-pwCVQZ-PP, with core potentials. The valence is correlated, with any shells just under it, and the rest is frozen. It isn't extrapolated to a complete basis.", "thermal_terms": "An ideal gas at 1 bar, of rigid rotors with PBE0-D3(BJ)'s unscaled harmonic vibrations. The entropy of modes under about 100 cm⁻¹ is damped by Grimme's formula. Only one conformer counts, so entropies and free energies of floppy molecules are rough. All the methods share these terms, and the spin–orbit shift.", "charges_and_bond_orders": "Intrinsic charges and spin populations come from the DFT code's own form of intrinsic atomic orbitals, and bond orders are Wiberg–Mayer indices in similar orbitals.", "spin_orbit_coupling": "Its shift is that of self-consistent two-component PBE0, in a triple-zeta basis with spin–orbit core potentials on heavy atoms. A light degenerate radical has its first-order lowering instead, and a free F, Cl or Br atom has its hydride's shift plus that lowering (an atom's from the DFT code's built-in PBE atom)."}, "check_against_measurements": "On 25 measured binding enthalpies of neutral ligands (mostly CO on transition metals, and amines and ethers on group 13), ωB97M-V is off by a mean of 13 kJ/mol (12%), and misses the marks that were set beforehand. Its changes between like molecules are 52% off, and 23 of the 27 clear ones have the right sign. The other methods' mean errors are PBE0-D3(BJ) 14% (a miss), r²SCAN-D4 17% (a miss), ωB97M(2) 27% (a miss), CCSD(T) 9.9% on 18. CCSD(T)'s leaves out 2 cases with a free Cu atom or opposed spins, withheld by a rule made after this check showed that such values can be far off.", "check_of_the_search": "Of 139 random reactions that were searched again, with 2.5 times the effort and other random starts, 0 of 263 species and 2 of 32 saddles came out over 4 kJ/mol lower. The largest fall in a barrier was 41 kJ/mol (13%). The reaction enthalpies moved by a mean of 0.1 kJ/mol (0.04%). That leaves out 1 whose repeat hadn't ended.", "products_less_reactants": {"enthalpy_at_298_K_kJ_per_mol": {"ωB97M-V": 71.7, "PBE0-D3(BJ)": 69.2, "r²SCAN-D4": 72.7, "ωB97M(2)": 73.4, "CCSD(T)": 73.7}, "agreement": "The 5 values agree on its sign. They span 5 kJ/mol, or 6% of ωB97M-V's.", "its_parts_kJ_per_mol": {"ωB97M-V electronic energy": 78.9, "spin–orbit shift": -0.2, "PBE0-D3(BJ) zero-point energy": -7.7, "heating to 298 K": 0.6}, "PBE0-D3(BJ)_entropy_at_298_K_J_per_mol_K": 151, "ωB97M-V_Gibbs_energy_at_1_bar_kJ_per_mol": {"298 K": 27, "500 K": -5, "700 K": -36}, "D3(BJ)_dispersion's_part_of_PBE0's_value_kJ_per_mol": 12.8}, "the_broken_bond_in_PBE0-D3(BJ)": {"ligand": "NH2Me", "distances_Å": {"In–N": 2.411}, "bond_order": 0.33, "relaxed_force_constant_N_per_m": 59, "ligand's_intrinsic_charge_e": 0.2, "ligand's_Bader_charge_e": 0.09, "electronic_energy_to_part_the_unrelaxed_fragments_kJ_per_mol": 84, "their_relaxation_afterwards_kJ_per_mol": {"the rest": -7, "the ligand": -1}}, "ceilings_on_the_rate": {"method": "A rough ceiling, as no path was searched: the equilibrium constant, times the rate at which the two products would rejoin if every collision of hard spheres 5 Å across did so, and at most kT/h. A barrier to rejoining, a change of spin or the need to line up makes the real rate lower, perhaps by powers of ten. It's the forward rate alone, in the high-pressure limit, so a small molecule at a reactor's pressure can be far slower, and a surface far faster. The rates aren't checked against measurements, and an error of 10 kJ/mol changes one 8-fold at 300 °C. The methods share their entropies, whose error can be tenfold too, and isn't in the spread.", "200 °C": {"log10_of_the_rate_per_s": {"ωB97M-V": 10.0, "PBE0-D3(BJ)": 10.3, "r²SCAN-D4": 9.9, "ωB97M(2)": 9.8, "CCSD(T)": 9.8}, "spread_across_methods_in_powers_of_ten": 0.5, "in_ωB97M-V": {"set_by": "the products' parting", "ΔH_kJ_per_mol": 69, "log10_of_the_prefactor_of_exp(−ΔH/RT)_per_s": 17.6}}, "300 °C": {"log10_of_the_rate_per_s": {"ωB97M-V": 11.3, "PBE0-D3(BJ)": 11.6, "r²SCAN-D4": 11.3, "ωB97M(2)": 11.2, "CCSD(T)": 11.2}, "spread_across_methods_in_powers_of_ten": 0.4, "in_ωB97M-V": {"set_by": "the products' parting", "ΔH_kJ_per_mol": 68, "log10_of_the_prefactor_of_exp(−ΔH/RT)_per_s": 17.5}}, "400 °C": {"log10_of_the_rate_per_s": {"ωB97M-V": 12.3, "PBE0-D3(BJ)": 12.5, "r²SCAN-D4": 12.2, "ωB97M(2)": 12.2, "CCSD(T)": 12.1}, "spread_across_methods_in_powers_of_ten": 0.4, "in_ωB97M-V": {"set_by": "the products' parting", "ΔH_kJ_per_mol": 66, "log10_of_the_prefactor_of_exp(−ΔH/RT)_per_s": 17.4}}}, "species": [{"species": "InMe3(NH2Me)", "name": "trimethyl(methylamine)indium", "formula": "C4H14InN", "spin": "singlet", "starts_relaxed": {"by the learned potential": 40, "by DFT, until clearly higher": 3}, "in_PBE0-D3(BJ)": {"bonds_to_the_centre": [{"ligand": "Me", "count": 3, "distances_Å": {"In–C": 2.18}, "bond_order": 0.82, "relaxed_force_constant_N_per_m": 175, "ligand's_intrinsic_charge_e": -0.37}, {"ligand": "NH2Me", "count": 1, "distances_Å": {"In–N": 2.411}, "bond_order": 0.33, "relaxed_force_constant_N_per_m": 59, "ligand's_intrinsic_charge_e": 0.2}], "angles_degrees": {"C–In–C": [119], "C–In–N": [96, 97]}, "centre's_charge_e": {"intrinsic": 0.92, "Bader": 1.28}, "dipole_moment_D": 4.14, "highest_filled_level_eV": -6.44, "orbital_gap_eV": 5.82, "zero_point_energy_kJ_per_mol": 452.6, "entropy_at_298_K_J_per_mol_K": 468, "strongest_harmonic_infrared_bands_[cm⁻¹,km/mol]": [[695, 93], [712, 109], [970, 133], [3039, 91], [3125, 114]], "atoms_Å": "In 0.000 0.000 0.000; C 1.700 -1.022 -0.905; H 1.902 -1.960 -0.383; H 1.501 -1.270 -1.950; H 2.608 -0.417 -0.860; C -1.970 -0.923 -0.132; H -2.766 -0.198 0.050; H -2.069 -1.714 0.614; H -2.132 -1.376 -1.113; C 0.364 1.482 1.557; H 1.314 1.999 1.407; H -0.435 2.227 1.588; H 0.401 1.004 2.538; C 0.905 2.349 -2.087; N -0.313 1.598 -1.778; H 1.687 1.650 -2.377; H 0.769 3.082 -2.886; H 1.238 2.866 -1.187; H -1.059 2.223 -1.497; H -0.644 1.098 -2.594"}}, {"species": "InMe3", "name": "trimethylindium (TMIn)", "formula": "C3H9In", "spin": "singlet", "starts_relaxed": {"by the learned potential": 16, "by DFT, until clearly higher": 1}, "in_PBE0-D3(BJ)": {"bonds_to_the_centre": [{"ligand": "Me", "count": 3, "distances_Å": {"In–C": 2.163}, "bond_order": 0.84, "relaxed_force_constant_N_per_m": 185, "ligand's_intrinsic_charge_e": -0.34}], "angles_degrees": {"C–In–C": [119, 120, 121]}, "centre's_charge_e": {"intrinsic": 1.01, "Bader": 1.24}, "dipole_moment_D": 0.01, "highest_filled_level_eV": -7.01, "orbital_gap_eV": 6.14, "zero_point_energy_kJ_per_mol": 276.3, "entropy_at_298_K_J_per_mol_K": 379, "strongest_harmonic_infrared_bands_[cm⁻¹,km/mol]": [[504, 98], [710, 58], [732, 129], [3048, 50], [3151, 37]], "atoms_Å": "In 0.000 0.000 0.000; C -2.082 -0.588 -0.001; H -2.201 -1.500 0.588; H -2.418 -0.807 -1.016; H -2.722 0.183 0.427; C 0.680 1.683 1.179; H -0.148 2.204 1.658; H 1.224 2.389 0.549; H 1.369 1.337 1.953; C 1.444 -1.121 -1.160; H 2.089 -1.691 -0.488; H 0.962 -1.818 -1.846; H 2.083 -0.446 -1.732"}}, {"species": "MeNH2", "name": "methylamine", "formula": "CH5N", "smiles": "CN", "spin": "singlet"}], "run_times": ["search over shapes, conformers and spins, with the learned potential OrbMol-v2, 3 runs (7 to 20 atoms): 12 to 201 s each on 4 vCPUs (AMD EPYC, Intel Xeon).", "PBE0-D3(BJ) relaxations and vibrations, in the DFT code (20 atoms): 346 s on 8 vCPUs (AMD EPYC).", "single points in four functionals, with PBE0's charges and bond orders, in the DFT code (20 atoms): 105 s on 8 vCPUs (AMD EPYC).", "PBE0-D3(BJ) relaxations and vibrations, in the DFT code, 2 runs (7 to 13 atoms): 18 to 58 s each on 4 vCPUs (AMD EPYC).", "single points in four functionals, with PBE0's charges and bond orders, in the DFT code, 2 runs (7 to 13 atoms): 11 to 92 s each on 4 vCPUs (AMD EPYC).", "PBE0 single points without and with spin–orbit coupling, in the DFT code (20 atoms): 9 s on 8 vCPUs (AMD EPYC).", "CCSD(T) in a triple-zeta basis, and MP2 in a quadruple-zeta one, in the DFT code, 2 runs (13 to 20 atoms): 23 to 308 s each on 16 vCPUs (AMD EPYC).", "PBE0 single points without and with spin–orbit coupling, in the DFT code, 2 runs (7 to 13 atoms): 3 to 5 s each on 4 vCPUs (AMD EPYC).", "CCSD(T) in a triple-zeta basis, and MP2 in a quadruple-zeta one, in the DFT code (7 atoms): 5 s on 4 vCPUs (AMD EPYC).", "PBE0-D3(BJ) single points of the two unrelaxed fragments, in the DFT code (13 atoms): 9 s on 4 vCPUs (AMD EPYC)."]}